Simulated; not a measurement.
{"formula": "Sr3Sn4", "space_group": "Immm", "property": "optical response and colour of a metal", "method": {"name": "r²SCAN", "program": "dft", "known_error": "In our tests on 21 metals, its reflectance near 633 nm missed the measured one by 4 percentage points in the median, but by 19 to 28 in copper, TiN and AuAl₂, and in an earlier test by 38 in VN."}, "notes": ["The spectrum is that of independent particles, without local fields or spin–orbit coupling. The free electrons' damping isn't calculated, but taken as 0.1 eV. The transitions between bands are smeared by 0.1 eV, and their lifetimes, which would smooth peaks and dips, are left out.", "A reflectance is a flat surface's at normal incidence, and the colour is that of its mirror reflection in daylight. They and ε are means over polarisations. The film is free-standing and has that mean ε, and the sunlight is AM1.5G. The sphere is far smaller than the wavelength, and a value for a range is a mean over photon energy.", "The lowest plasmon is taken as the first energy at which ε₁ rises through zero with an ε₂ under 2, or under 5 if that zero is sharp. The strongest peak of energy loss can lie far higher. Over 8 eV ε₁ often grazes zero, so the plasmon can be many eV wide, and another zero could have counted. Its energy hasn't been tested against measurement."], "structure": {"cell": {"a": 4.546, "b": 5.037, "c": 21.034}, "sites": [["Sr", "2a", 0, 0, 0], ["Sr", "4j", 0.5, 0, 0.182], ["Sn", "4i", 0, 0, 0.4304], ["Sn", "4j", 0.5, 0, 0.3447]], "relaxed_in": "r²SCAN", "starting_structure": "a guess, made by putting other elements into a known structure and scaling its cell"}, "values": {"unscreened_plasma_energy_of_free_electrons_eV": 3.2, "least_unscreened_plasma_energy_over_polarisations_eV": 2.29, "polarisation_of_plasmon_and_onset": "along a", "lowest_plasmon_eV": 11.36, "interband_onset_eV": null, "reflectance_percent": {"450 nm": 47, "550 nm": 41, "633 nm": 37, "650 nm": 36}, "permittivity_at_633_nm": {"ε1": 10, "ε2": 12}, "interband_ε2": {"0.5 eV": 20, "0.75 eV": 17, "1 eV": 15, "1.25 eV": 9.3, "1.5 eV": 7.3, "2 eV": 12, "3 eV": 13, "5 eV": 5.3}, "colour_CIELAB": {"L*": 71, "a*": -2, "b*": -6, "C*": 7}, "sunlight_absorbed_by_an_opaque_piece_percent": 56, "daylight_through_a_10_nm_film_percent": 29, "width_of_hyperbolic_range_eV": 0.0, "absorption_of_a_small_sphere_in_water_um2_per_um3": {"400 to 700 nm": 11, "700 to 1350 nm": 9.8}, "mean_interband_ε2_from_800_to_2500_nm": 13}, "ground_state": {"method": "r²SCAN", "program": "dft", "energy_above_hull_meV_per_atom": 64, "magnetic_order": "none"}, "notes_on_the_results": {"notes": ["The free electrons' plasma energy is 3.20 eV (4.1 along a, 2.9 along b and 2.3 along c). The plasmon is given for light polarised along a, where the crystal conducts best. That polarisation's ε₁ first rises through zero at 1.10 eV, but with an ε₂ of 8.2 that is too damped to count as a plasmon. The lowest zero that is sharp, or has little loss, is the plasmon at 11.36 eV. By axis, the lowest plasmons are: none under 8 eV (a zero at 1.10 eV is too damped) along a, 1.36 eV along b and none under 8 eV (a zero at 0.35 eV is too damped) along c.", "Up to 8 eV, the mean ε₂ of the transitions between bands has a local peak of 18 at 2.5 eV. For light polarised along a, the ε₂ of the transitions between bands is already over 1 at 0.3 eV, the lowest energy that is looked at, so no onset is given. A clear window, in which it stays under 1 just above the plasmon, is looked for only where the plasmon lies under 5 eV.", "At 633 nm, by axis, ε is 10 + 13i along a, 7.0 + 3.6i along b and 13 + 19i along c. Depending on the polarisation, it reflects 41% along a, 24% along b and 48% along c, a contrast of 24 points.", "Between 0.5 and 5 eV, a small sphere of it in water absorbs with its most prominent peak at 1.25 eV, where its cross-section for each volume is 19 μm² per μm³ and ε is −2.8 + 3.0i for the polarisation that absorbs most. By 5 eV that cross-section has risen further, to 102. The sphere's plasmon needs ε₁ near −3.5 and a small ε₂.", "From 2.58 eV to 4.11 eV, ε₁ is negative for one polarisation and positive for another, and that is the widest of several such stretches. But to count as hyperbolic it has to be larger in size than ε₂ in both, and no such range is 0.05 eV wide. Within that stretch it comes nearest at 3.08 eV, where ε is −1.1 + 18i along a, 7.5 + 8.4i along b and −7.9 + 13i along c.", "The remaining notes are on the crystal's structure and ground state.", "Another structure of this formula, one from Alexandria in space group Cmcm, lies 7 meV per atom below the crystal."]}, "run_times": {"this_property": ["r²SCAN single point with independent-particle optics (7 atoms, 240 k-points, 124 bands, k·p interpolation between the k-points): 3.7 min on 4 vCPUs (Intel Xeon)."]}}